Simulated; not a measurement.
{"formula": "MgCuZn4", "space_group": "Pmma", "property": "Bader charges", "method": {"name": "r²SCAN, with Bader's analysis of the density", "program": "our DFT code", "known_error": "In our tests on over 100 crystals, our DFT code's and VASP's mean charges of an element differed by 0.01 e in the median, and by about 0.3 e at most, in perchlorates, where our DFT code's match a calculation with all the electrons."}, "notes": ["Sites are numbered by element in the order of the structure's list, and are given only where an element's atoms differ by 0.05 e or more.", "A Bader charge is not an oxidation state: in a salt it's usually smaller, and in an alloy it also counts how the atoms share the space.", "Our own script averages the atoms' charges, and gives any maximum of the density on a bond between two like atoms of a non-metal or metalloid to those atoms.", "Electrons between the atoms, as in an electride, count as an atom's unless the density has a maximum there."], "values": {"mean_charges_e": {"Mg": 1.56, "Cu": -0.47, "Zn": -0.27}, "charges_of_unlike_sites_e": {"Zn1": 0.06, "Zn2": -0.31, "Zn3": -0.42}, "mean_basin_volumes_Å3": {"Mg": 6.1, "Cu": 14.7, "Zn": 16.7}}, "structure": {"cell": {"a": 8.367, "b": 2.911, "c": 7.208}, "sites": [["Mg", "2e", 0.25, 0, 0.4497], ["Cu", "2e", 0.25, 0, 0.8179], ["Zn", "2a", 0, 0, 0], ["Zn", "2f", 0.25, 0.5, 0.1134], ["Zn", "4j", 0.0269, 0.5, 0.6825]], "relaxed_in": "r²SCAN", "starting_structure": "a calculated one from the Alexandria database"}, "ground_state": {"method": "r²SCAN", "program": "our DFT code", "energy_above_hull_meV_per_atom": 68, "magnetic_order": "none"}, "run_times": {"this_property": ["Our DFT code, r²SCAN single point with Bader charges (12 atoms, 480 k-points): 59 s on 4 vCPUs (AMD EPYC)."]}}